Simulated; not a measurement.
{"formula": "Li3SbO4", "space_group": "P2/c", "property": "electronic permittivity and Born charges", "method": {"name": "HSE06 perturbation theory, with the ions held, on the structure from r²SCAN", "program": "dft", "known_error": "In our tests of HSE06 on 19 crystals without moments, the electronic permittivity was typically 2% from the measured one, and at worst 35% too low."}, "notes": ["The indices and the reflectance, at normal incidence, hold well below the gap and above the vibrations, and the polarisability is by Clausius and Mossotti's relation. A single permittivity is a mean over directions, and the single index and the reflectance follow from the mean electronic permittivity. The principal indices are listed lowest first, and the birefringence is their spread.", "Tensors have x along a and y in the plane of a and b, and a Born tensor is that of the atom at its site's listed position, with a row for each direction of the field. An element's sites are numbered in the structure's order.", "The structure's stability wasn't tested in HSE06.", "The values leave out spin–orbit coupling.", "The remaining notes are on the crystal's structure and ground state.", "The gap in r²SCAN is typically 20 to 30% too narrow, by our tests."], "structure": {"cell": {"a": 5.113, "b": 6.079, "c": 5.113, "beta": 108.54}, "sites": [["Li", "2e", 0, 0.0709, 0.25], ["Li", "2e", 0, 0.6469, 0.25], ["Li", "2f", 0.5, 0.8891, 0.25], ["Sb", "2f", 0.5, 0.3555, 0.25], ["O", "4g", 0.255, 0.1386, 0.0227], ["O", "4g", 0.2762, 0.3977, 0.5061]], "relaxed_in": "r²SCAN", "starting_structure": "a measured one from the Crystallography Open Database"}, "values": {"electronic_permittivity": 3.21, "refractive_index": 1.79, "principal_refractive_indices": [1.732, 1.8, 1.838], "birefringence": 0.106, "reflectance_below_the_gap": 0.08, "electronic_polarisability_Å3_per_formula_unit": 7.62, "electronic_permittivity_tensor": [[3.01, 0, -0.06], [0, 3.24, 0], [-0.06, 0, 3.37]], "born_charges_e": [{"site": "Li1", "mean": 1.22, "tensor": [[1.29, 0, 0.11], [0, 1.29, 0], [0.18, 0, 1.09]]}, {"site": "Li2", "mean": 1.13, "tensor": [[1.38, 0, 0.09], [0, 0.85, 0], [0.06, 0, 1.14]]}, {"site": "Li3", "mean": 1.05, "tensor": [[0.81, 0, -0.13], [0, 1.29, 0], [-0.17, 0, 1.04]]}, {"site": "Sb", "mean": 4.2, "tensor": [[3.46, 0, -0.36], [0, 4.23, 0], [-0.36, 0, 4.91]]}, {"site": "O1", "mean": -1.86, "tensor": [[-1.68, -0.25, -0.2], [-0.23, -2.05, -0.28], [-0.15, -0.2, -1.85]]}, {"site": "O2", "mean": -1.94, "tensor": [[-1.8, 0.03, 0.34], [0.02, -1.78, -0.37], [0.29, -0.45, -2.24]]}]}, "ground_state": {"method": "r²SCAN", "program": "dft", "energy_above_hull_meV_per_atom": 0, "magnetic_order": "none"}, "run_times": {"this_property": ["HSE06 single point (16 atoms, 16 k-points): 7 s on 16 vCPUs (AMD EPYC).", "HSE06 DFPT permittivity and Born charges with their ground state (16 atoms, 16 k-points, further k-points of its own for the field's response): 34 s on 16 vCPUs (AMD EPYC).", "Together these used 11 vCPU-minutes."]}}